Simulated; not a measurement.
{"fragment": "SiH3N(CH3)2", "formula": "SiC2H9N", "covered_by": "PF3*, 2 in the cell, or 1.7 a nm²", "face": "NiSi₂(111)", "about": "Part of a network of reactions for the thermal atomic layer deposition of NiSi2 on itself. The slab was cut from the crystal at rev-vdW-DF2's lattice (a = 5.437 Å), and is 10.9 Å thick, with its lowest 50% of atoms held and Si outermost. In rev-vdW-DF2 it had the lowest surface energy of 18 endings of 9 low-index faces that aren't polar, each in its smallest cell, at chemical potentials midway between those of the film's equilibria with its two neighbouring solids. In rev-vdW-DF2's tests of this slab with Cl, CO and an adatom, a finer k-mesh than the energies' moved an energy of adsorption by up to 0.02 eV (2.5%), a wider cell (where the site was the same) by 0.009 eV (1.1%), and more held layers by 0.01 eV (1.2%), where the percentages are of those energies' mean size.", "method": "Plane-wave PAW DFT in our DFT code. rev-vdW-DF2 made the structures and vibrations, from starts that learned potentials proposed, and r²SCAN+rVV10, optB88-vdW and RPBE are single points on those structures. optB88-vdW is close kin to rev-vdW-DF2, so their agreement shows little. RPBE has no dispersion, so it binds large fragments too weakly, to the slab and to each other. A star marks what is adsorbed. Energies are electronic, with no zero-point energy unless they say so. PET-MAD ran with D3 dispersion. The slab is Ni36Si72, with its lowest 54 atoms held, in a cell of 1.15 nm² by 30 Å, with a dipole correction. Its k-mesh is 2×2 shifted for structures and 3×3 shifted for energies, which are extrapolated from a Gaussian smearing of 0.2 eV. Each energy had a search for lower electronic states. rev-vdW-DF2's also tested for a magnet, and the other methods have spin only where it found one. In a bond or a structure the slab's atoms are marked (s) and the layer's (l), and z is from the slab's highest atom under the layer alone. Atoms count as bonded within 1.22 times the sum of their covalent radii plus 0.1 Å, and hollows of different stacking aren't told apart. Wavenumbers are with the slab held still, so by the reduced mass the stretch of a bond to one of its atoms is too low, by up to about half where that atom is much the lighter. The layer is held still too, so the stretch of a heavy atom's bond to one of its light atoms can be several times too low. The layer's copies are spectators, and whatever the equation names is added to them. Every structure has that same count, which stay whole on the slab but are arranged anew, and its energy is taken against the layer alone, as its own search arranged it, which needn't be the lowest way. What is added can squeeze the spectators into the rest of a small cell, which can cost more than on a wide face at this coverage. Only a metal atom that is added, bare or in a complex, may bond to spectators, and not if one of its ligands is their like. Any other bond to one counts as another species, and so as another step. Whether such a layer would form, or last at a process's temperature, isn't tested here.", "the_layer_alone_in_rev-vdW-DF2": {"copies_by_their_bonds": {"P to 1 Si": 2}}, "known_errors": ["Against 9 binding energies of H, O and small molecules on Ru, Rh and Ir, derived from measurements, the mean absolute error was 0.33 eV (29% of the mean size) in rev-vdW-DF2, 0.49 (43%) in r²SCAN+rVV10, 0.33 (29%) in optB88-vdW and 0.29 (25%) in RPBE. In rev-vdW-DF2, all of them were too strong. RPBE's error is mostly that of NH₃ and two alkanes, which it binds too weakly or not at all. In rev-vdW-DF2, 7 differences between them of over 0.2 eV (0.61 on average) were 25% off, and 100% had the right sign. So rev-vdW-DF2 missed our pass mark (0.2 eV and 25%, with differences under 50% off and 85% right in sign). Trends between faces are barely tested. No measured case had a halogen, a precursor or a large ligand, or was on Mo or a compound.", "That check is of clean faces. Among spectators only two values were checked, water's binding among O on Ru and CO's barrier to burning among O on Rh (with 0.44 of a layer, against the measured 0.5), and the mean absolute error was 0.18 eV (20% of the mean size) in rev-vdW-DF2, 0.33 (37%) in r²SCAN+rVV10, 0.18 (21%) in optB88-vdW and 0.27 (30%) in RPBE. These are too few for a pass.", "A lower arrangement may exist. A fragment that is no step's reactant has seldom had such a start.", "Of 161 random states and tops on covered faces, a search twice as long from another seed found one lower by over 0.1 eV for 29 (18%), by 1.12 eV at most, and only a higher one for 25. It found one for 1 of the 2 that had none.", "In 14 random cases with no spin in the narrower cells, VASP's r²SCAN+rVV10 gave the saddles' heights over their two ends within 0.008 eV of this program's on average (1.0% of their mean size), and 0.04 eV at worst."], "search": "The learned potential PET-MAD relaxed 56 starts, and then 32 changes to the lowest. The starts brought the free molecule down onto the layer or into a hole in it, or took its poses from the clean face, so a lower form may lie behind a barrier. Another learned potential relaxed the lowest again. DFT relaxed 5 of the proposed structures.", "reaction": "SiH3N(CH3)2(g) → SiH3N(CH3)2*", "its_energy_eV": {"covered": {"rev-vdW-DF2": -1.34, "r²SCAN+rVV10": -1.22, "optB88-vdW": -1.47, "RPBE": -0.09, "range": "1.38 eV, 134% of their mean size (0.25 eV without RPBE)", "signs": "agree"}, "clean": {"rev-vdW-DF2": -0.93, "r²SCAN+rVV10": -1.06, "optB88-vdW": -0.97, "RPBE": 0.16}}, "rise_from_the_clean_face_eV": {"rev-vdW-DF2": -0.41, "r²SCAN+rVV10": -0.16, "optB88-vdW": -0.51, "RPBE": -0.25, "range": "0.35 eV, 105% of their mean size (0.35 eV without RPBE)", "signs": "agree"}, "in_rev-vdW-DF2": {"bonded": "N to 1 Si", "bonded_on_the_clean_face": "N to 1 Si", "bonds_to_the_slab_Å": {"N5–Si(s)": [2.05]}, "own_bonds_Å": {"C1–N5": 1.5, "N5–C6": 1.5, "N5–Si10": 1.84, "Si10–H11": 1.49, "Si10–H12": 1.48, "Si10–H13": 1.49}, "bader_charge_e": -0.02, "bader_charges_e": {"C1": 0.25, "N5": -1.49, "C6": 0.25, "Si10": 2.7}, "work_function_eV": {"the_layer_alone": 4.33, "with_it": 4.1}, "wavenumbers_cm-1": "72 82 103 132 181 219 242 266 270 289 345 413 593 640 669 848 870 892 918 988 1074 1094 1149 1201 1382 1407 1418 1427 1438 1446 2158 2180 2220 2919 2926 2993 2997 3013 3057", "to_the_nearest_spectators_Å": ["H9–F(l) 2.43", "Si10–F(l) 4.33"], "structure_Å": "C1 0.00 0.00 2.55; H2 -0.97 0.25 2.10; H3 0.29 -1.01 2.25; H4 -0.09 0.04 3.65; N5 1.04 0.97 2.10; C6 2.37 0.51 2.60; H7 2.34 0.40 3.69; H8 2.60 -0.47 2.14; H9 3.15 1.23 2.32; Si10 0.63 2.61 2.82; H11 1.40 3.65 2.09; H12 -0.84 2.75 2.74; H13 1.07 2.49 4.24; Si(s) 1.12 1.07 0.05; F(l) 4.04 3.18 3.45; F(l) 0.09 6.90 3.01"}, "doubts": ["Some of these results are doubtful; see the notes after them."], "notes_on_the_results": {"doubts": ["In rev-vdW-DF2 1 of 5 starts of SiH3N(CH3)2* didn't stay as they were. The lowest of those bonded to a spectator, or changed or pushed off one, 0.11 eV below the given state, which may be short-lived."]}, "run_times": ["a search for a fragment's layers with the learned potential PET-MAD (144 atoms): 3,262 s on 16 vCPUs (AMD EPYC).", "anneals by molecular dynamics, and relaxations with a learned potential, and not DFT (116 atoms): 118 s on one shared H100.", "relaxations with a learned potential, and not DFT, 2 runs (116 to 129 atoms): 2 to 3 s each on one shared H100.", "rev-vdW-DF2 relaxation of a slab in our DFT code, 9 runs (116 to 129 atoms): 98 to 752 s each on 16 vCPUs (AMD EPYC, Intel Xeon).", "rev-vdW-DF2 single point on a slab in our DFT code, with a search for lower electronic states, 4 runs (116 to 129 atoms): 29 to 855 s each on 16 vCPUs (AMD EPYC, Intel Xeon).", "a search for a fragment's poses with the learned potential PET-MAD (121 atoms): 1,033 s on 16 vCPUs (AMD EPYC).", "a search for a fragment's poses among spectators with the learned potential PET-MAD (129 atoms): 774 s on 16 vCPUs (Intel Xeon).", "r²SCAN+rVV10 single point on a slab in our DFT code, with a search for lower electronic states, 2 runs (116 to 129 atoms): 179 to 782 s each on 16 vCPUs (AMD EPYC, Intel Xeon).", "optB88-vdW single point on a slab in our DFT code, with a search for lower electronic states, 2 runs (116 to 129 atoms): 83 to 109 s each on 16 vCPUs (AMD EPYC, Intel Xeon).", "RPBE single point on a slab in our DFT code, with a search for lower electronic states, 2 runs (116 to 129 atoms): 65 to 116 s each on 16 vCPUs (AMD EPYC, Intel Xeon).", "rev-vdW-DF2 force constants of an adsorbate by finite differences in our DFT code, 3 runs (129 atoms): 672 to 2,191 s each on 16 vCPUs (Intel Xeon)."]}